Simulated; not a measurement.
{"formula": "MnSe", "space_group": "Fm-3m", "property": "altermagnetism and spin splitting", "method": {"name": "r²SCAN", "program": "dft", "known_error": "Its classing of a given order agreed with a second analysis for all 137 antiferromagnets in our tests, so it is as sure as the calculated order and structure."}, "notes": ["In the calculated order, spins are opposed in half of the Mn–Mn pairs at 3.83 Å and in all at 5.42 Å. The real crystal's pattern can be another.", "The remaining notes are on the crystal's structure and ground state.", "A real form can lie above another if it is made at high pressure or temperature. DFT can also misrank two forms, as r²SCAN puts rutile above anatase, and hcp Co above bcc.", "The competing phase MnSe in space group F-43m has its ions in tetrahedra, and isn't the usual form, which is rock salt.", "r²SCAN can choose the wrong magnetic order, or give one to a crystal that really has none."], "caution": "The crystal's structure or ground state is in some doubt; see the notes after the results.", "values": {"is_altermagnet": false, "largest_spin_moment_within_a_sphere_μB": 4.37}, "structure": {"cell": {"a": 5.423}, "sites": [["Mn", "4a", 0, 0, 0], ["Se", "4b", 0.5, 0.5, 0.5]], "relaxed_in": "r²SCAN", "starting_structure": "a measured one from the Crystallography Open Database"}, "ground_state": {"method": "r²SCAN", "program": "dft", "energy_above_hull_meV_per_atom": 40, "magnetic_order": "antiferromagnetic"}, "notes_on_the_results": {"notes": ["It isn't an altermagnet, since a translation takes one spin's atoms to the other's, which makes the two spins' bands the same at every k-point. None of the orders that were searched is one.", "The remaining notes are on the crystal's structure and ground state.", "The crystal lies 40 meV per atom above another structure of this formula, a measured one (COD 1010117) in space group F-43m.", "Without a U, the gap in r²SCAN of a compound with moments on an open d shell can be several times too narrow."]}}